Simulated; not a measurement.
{"formula": "Ca2Pd3AuGa4", "space_group": "P-4m2", "property": "orbital make-up of the electronic states", "method": {"name": "r²SCAN, with Löwdin's projections of the states", "program": "our DFT code", "known_error": "In our tests on 61 crystals, our DFT code and VASP agreed within 0.05 eV on a centre and 1 point on a share nine times in ten, but another choice of orbitals often changes a share by 10 to 60% of itself, and typically moves a centre by 0.1 eV, or by 0.3 for an early metal's d and 0.7 for a metal's p."}, "notes": ["Our DFT code projects the states on free atoms' orbitals, made orthogonal by Löwdin's method, and our own script averages over energy, so counts and shares are approximate.", "A shell's centre is the mean energy of the middle 80% of its filled states, over all its element's atoms, and its marks are the means around their 10% and 90% points. Its count includes its share of the bonds, so a formally empty shell has one too.", "Energies are from the Fermi level, and states are counted down to −12 eV, or −17 for Ga 4s and Ga 4p. A shell may have gaps between its marks, so its centre is a mean and needn't be a level. Weight in a distant band can pull a mark far out, and the centre too.", "Densities of states are of both spins, and are converged to about 5%, except beside narrow peaks and in dips. Those at the Fermi level are averaged over about 0.1 eV, so beside a steep edge they take in its tail.", "The rest of the states lies in shells that aren't named, such as most elements' outer s, or in no orbital, as between the atoms. Most metals' empty p shells aren't projected on, so their neighbours' counts and shares take in part of that weight.", "The empty d shell of Ca is projected on for the shares, and not for the counts.", "The d shell of Ca is wide enough to take in part of the neighbours' states, so its weight at the Fermi level can be too high.", "These states are calculated without spin–orbit coupling, which would split Au 5d."], "structure": {"cell": {"a": 4.324, "c": 10.275}, "sites": [["Ca", "2g", 0, 0.5, 0.2506], ["Pd", "1a", 0, 0, 0], ["Pd", "2g", 0, 0.5, 0.6287], ["Au", "1b", 0.5, 0.5, 0], ["Ga", "1c", 0.5, 0.5, 0.5], ["Ga", "1d", 0, 0, 0.5], ["Ga", "2g", 0, 0.5, 0.8679]], "relaxed_in": "r²SCAN", "starting_structure": "a calculated one from the Alexandria database"}, "values": {"filled_shells": {"Pd 4d": {"electrons_per_atom": 9.3, "centre_eV": -3.47, "lower_mark_eV": -4.9, "upper_mark_eV": -2.2}, "Au 5d": {"electrons_per_atom": 9.6, "centre_eV": -5.27, "lower_mark_eV": -6.4, "upper_mark_eV": -3.6}, "Ga 4s": {"electrons_per_atom": 1.3, "centre_eV": -6.56, "lower_mark_eV": -8.8, "upper_mark_eV": -1.5}, "Ga 4p": {"electrons_per_atom": 2.4, "centre_eV": -2.95, "lower_mark_eV": -6.4, "upper_mark_eV": -0.4}}, "states_at_the_fermi_level_per_eV_per_atom": 0.5, "mean_states_per_eV_per_atom_in_ranges_from_the_fermi_level": {"−1.5 to 0 eV": 0.39, "−0.3 to 0 eV": 0.47, "0 to 0.3 eV": 0.49, "0 to 1.5 eV": 0.41}, "shares_at_the_fermi_level_percent": {"Ga 4p": 49, "Ca 3d": 18, "Pd 4d": 15, "Ga 4s": 6, "Au 5d": 3, "the rest": 9}, "states_at_the_fermi_level_per_eV_per_atom_of_its_element": {"Ca 3d": 0.46, "Pd 4d": 0.25, "Au 5d": 0.13, "Ga 4s": 0.075, "Ga 4p": 0.61}}, "ground_state": {"method": "r²SCAN", "program": "our DFT code", "energy_above_hull_meV_per_atom": 45, "magnetic_order": "none"}, "notes_on_the_results": {"notes": ["Within 1.5 eV of the Fermi level the density of states, per eV and atom and averaged over about 0.1 eV, is highest (0.50) at the Fermi level. Within 1.5 eV of the Fermi level it is lowest (0.26) at −1.45 eV."]}, "run_times": {"this_property": ["Our DFT code, r²SCAN single point with density of states, 2 runs (10 atoms, 256 k-points, 1,575-point k-mesh for the density of states): 30 s each on 16 vCPUs (AMD EPYC).", "Of these, the runs added for the analysis of the shells (methods run: r²SCAN) used 8.0 vCPU-minutes.", "Of these, the runs added for the analysis of the Fermi level (methods run: r²SCAN) used 8.0 vCPU-minutes.", "A calculation may also rest on runs that weren't added for it."]}}